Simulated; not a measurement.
{"film": "amorphous In–Ga oxide (In:Ga = 2:1)", "defect": "one added H", "method": "Plane-wave PAW DFT in VASP 6.6.1, with the potentials In_d, Ga_d_GW, Zn, O and H, at 450 eV, in a periodic amorphous cell of about 72 metal atoms, made self-consistent at the one k-point (¼, ¼, ¼). Each run begins with a rough one in PBEsol, which in a charged cell gives a BRMIX warning, as it starts from neutral atoms. Every run is a single point at a structure that r²SCAN relaxed in our DFT code, in a cell that a learned potential had quenched. A defect's structure is a minimum from a search about one site. It needn't be the lowest there, nor its charge the stable one. The cell has one defect for about 100 O, and a uniform background cancels any charge. Its O are matched to the perfect film's by the least movement, which also names any vacant site, and a distance from the defect is from the nearest of that site and its H. r²SCAN and LAK are meta-GGAs, and HSE06 is a screened hybrid. A shift is a core electron's binding energy, as XPS sees it, less its element's mean in the perfect cell. An initial-state shift has no hole, and is that of the depth of r²SCAN's 1s level, for the metals too. A shift with the hole comes from the cost in total energy of taking an electron from one atom's O 1s, In 3d, Ga 2p or Zn 2p shell and out of the cell, while the valence electrons relax, without spin, and the atoms and the other core electrons are held. That cost less the 1s level's depth is set against its mean over eight O, or two atoms of that metal, drawn at random from the perfect cell, and the difference is added to the initial-state shift. A defect's cell is aligned with the perfect one on the levels of the half of the atoms that lie furthest from the defect. The atoms described are any hydroxyl's O, the nearest metal to any H on metal and, where electrons are trapped, the nearby metal or pair of metals whose spheres gain most s electrons in r²SCAN. Beside an H, those must also match the metals that hold the electrons in our DFT code. If that leaves no O or no metal, the most changed one is added, which is that within 4 Å whose 1s level the defect moves most, up or down. In, Ga and Zn count as bonded to O within 2.65, 2.35 and 2.5 Å, and to H within 2.45, 2.2 and 2.25, and H to O within 1.3.", "film's_making": "The film is modelled by 8 cubic, periodic and stoichiometric cells of 180 atoms, with no surface and no hydrogen of their own. A learned potential cooled each from a melt, at 10 K/ps from 1,900 to 700 K, at no pressure. r²SCAN relaxed the cells to zero pressure, though a cube keeps a shear stress of about 1 GPa, and aged them: it put a vacancy (neutral, and +2) or a proton at each O, or a hydride beside each metal atom, relaxed, undid that and relaxed again, and kept any form that was over 0.04 eV lower with no O–O or metal–metal bond. A wider search can still find lower ones. A sputtered or ALD film isn't made so, and its structure may differ.", "known_errors": "An initial-state shift can have the wrong sign beside a defect: in our first 450 or so defects, r²SCAN's hole added 0.4 to 1.0 eV at a hydroxyl, and took 0.3 to 1.0 eV from a metal with trapped electrons, 0.2 ± 0.1 from a hydride's metal and 0.1 ± 0.2 from an O beside a vacancy. Beside a charged defect that was alone, with no free carriers, the shifts would be roughly 0.2 eV higher for each positive charge and lower for each negative one, which can be 100% of them, and that isn't added. The few drawn atoms leave the zero of the shifts with a hole unsure by about 0.04 eV, or 8% of a shift of 0.5 eV. In five defects' cells, a cutoff of 600 eV or four k-points moved r²SCAN's shifts by at most 0.01 eV, or 2% of their mean size. Between gases, such shifts were within about 5% of those of PySCF with all electrons, though each metal had only two or three gases. No larger cell was tried, and no second code has repeated a film.", "lab_check": "Against hydroxyls' measured O 1s shifts in eight crystalline hydroxides and oxyhydroxides, r²SCAN's were 14% (0.16 eV) off on average, mostly too small, which passes our bar of 25%. LAK's and HSE06's were 12% off. In amorphous InGaZnO₄, ZnGa₂O₄ and ZnAl₂O₄, seven separations of O 1s from a metal's line, less the same in that metal's own oxide, were 92% (0.23 eV) off in r²SCAN, which misses that bar, though the sources themselves scatter by 0.1 to 0.3 eV. The shifts of metal–metal bonds in GaSe and InSe had the right sign and were 33% too small, but are too few for a test. No shift at a vacancy or a hydride was checked.", "series": "XPS shifts: added H atoms in amorphous In–Ga oxide (In:Ga = 2:1)", "cell": {"name": "cell 1, site 159", "atoms_with_no_defect": "In48 Ga24 O108", "side_Å": 13.25, "film's_density_g/cm³": 6.44}, "charge": "+1", "hydrogen_is": "a hydroxyl", "atoms_within_4_Å_of_the_defect_or_described_below,_by_their_numbers_in_this_cell,_xyz_in_Å": "H 180: 0.00 0.00 0.00; O 147: -0.29 0.86 -0.45; O 133: 0.26 -1.25 0.88; Ga 70: -1.13 0.15 -2.01; Ga 64: 1.09 2.24 -0.38; O 153: 0.11 -1.16 -2.33; In 25: 1.50 -0.18 2.20; O 83: 0.95 1.91 1.63; O 129: 2.91 -0.09 0.57; In 17: -1.34 -1.63 2.31; O 154: -2.86 -0.14 -1.49; O 127: -0.45 0.11 3.21; O 89: 2.18 1.54 -1.90; In 8: -1.13 1.99 2.38; Ga 50: -3.32 0.07 0.28; In 4: 1.14 -3.11 0.85; O 159: -2.92 -1.55 1.06; O 112: -2.94 1.22 1.67; In 2: 1.80 -0.27 -3.20; O 170: 0.00 3.59 -0.94; O 126: -0.76 1.37 -3.39", "about_this_form": ["The film doesn't go back once this defect is undone, so its changes include a lasting rearrangement."], "atoms": [{"line": "O 1s of atom 147", "is": "a hydroxyl's O", "neighbours_(and_how_many_O_each_metal_has)": "Ga at 1.91 Å (4 O), Ga at 1.95 Å (5 O); H at 1.016 Å", "from_the_defect_Å": 1.02, "in_the_perfect_film": "Ga at 1.83 Å (4 O), Ga at 1.88 Å (4 O), In at 2.45 Å (7 O), In at 2.62 Å (6 O)", "moved_from_there_Å": 0.88, "initial-state_shift_in_r²SCAN_eV": 0.44, "of_which_the_change_from_the_perfect_film_eV": 0.41, "shift_with_the_hole_eV": {"r²SCAN": 1.12, "LAK": 1.21, "HSE06": 1.1}}, {"line": "In 3d of atom 2", "is": "the most changed metal within 4 Å", "neighbours": "O at 2.07, 2.10, 2.18, 2.24 and 2.26 Å; nearest metal Ga at 3.08 Å", "from_the_defect_Å": 3.68, "in_the_perfect_film": "O at 2.10, 2.14, 2.18, 2.21, 2.24 and 2.39 Å; nearest metal Ga at 3.03 Å", "moved_from_there_Å": 0.24, "initial-state_shift_in_r²SCAN_eV": 0.44, "of_which_the_change_from_the_perfect_film_eV": 0.3, "shift_with_the_hole_eV": {"r²SCAN": 0.45, "LAK": 0.44, "HSE06": 0.49}}], "other_atoms_within_4_Å": {"columns": "the atom (and its neighbours), its distance from the defect in Å, its initial-state shift in r²SCAN, and the change in that from the perfect film, in eV", "rows": ["O 133 (In3, was In3Ga) 1.54 -0.20 -0.48", "Ga 70 (4 O) 2.31 -0.14 -0.14", "Ga 64 (5 O, was 4 O) 2.52 0.26 0.00", "O 153 (In2Ga) 2.61 -0.30 -0.12", "In 25 (6 O, was 7 O) 2.67 -0.09 -0.10", "O 83 (In2Ga2, was In3Ga) 2.69 0.55 0.64", "O 129 (In2Ga) 2.96 -0.09 -0.15", "In 17 (5 O) 3.13 -0.20 -0.07", "O 154 (Ga3, was InGa2) 3.23 -0.07 -0.20", "O 127 (In4) 3.24 0.24 0.19", "O 89 (In2Ga2) 3.28 0.73 -0.15", "In 8 (5 O, was 6 O) 3.30 -0.04 0.07", "Ga 50 (4 O) 3.33 -0.44 -0.16", "In 4 (4 O, was 5 O) 3.42 0.68 0.04", "O 159 (In2Ga) 3.47 -0.34 -0.21", "O 112 (In2Ga) 3.60 -0.33 0.03", "O 170 (InGa2) 3.72 -0.29 -0.45", "O 126 (In2Ga, was In3) 3.73 0.05 0.61"]}, "initial-state_shifts_in_r²SCAN_of_the_cell's_107_O_other_than_a_hydroxyl's": {"mean_change_from_the_perfect_film_of_the_11_within_4_Å_eV": -0.03, "greatest_eV": {"here": 1.05, "at_the_same_sites_in_the_perfect_film": 1.0}, "number_over_+0.8_eV": {"here": 1, "at_the_same_sites_in_the_perfect_film": 2}}, "rough_addition_to_the_shifts_beside_the_defect_if_it_were_alone,_with_no_background_or_free_carriers,_as_a_point_charge_in_the_film's_calculated_static_permittivity_eV": 0.17, "mean_seconds_for_one_hole_on_16_vCPUs,_with_the_last_two_starting_from_r²SCAN's_orbitals": {"the start in PBEsol": 330, "r²SCAN": 498, "LAK": 654, "HSE06": 3050}, "run_times": ["r²SCAN ground state, with core levels and field gradients, in VASP, 2 runs (180 to 181 atoms): 891 to 1,201 s each on 16 vCPUs (AMD EPYC).", "single points with a core hole in r²SCAN, then LAK, then HSE06, in VASP, 2 runs (181 atoms): 4,209 to 4,858 s each on 16 vCPUs (AMD EPYC).", "LAK ground state, with core levels and field gradients, in VASP (181 atoms): 826 s on 16 vCPUs (Intel Xeon).", "HSE06 ground state, with core levels and field gradients, in VASP (181 atoms): 3,743 s on 16 vCPUs (AMD EPYC)."]}